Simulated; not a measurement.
{"formula": "La8Al3Ge9", "space_group": "C2/m", "property": "relaxed structure and formation energy", "method": {"name": "r²SCAN", "program": "dft", "known_error": "On alloys and other crystals with few anions or none in our tests, it missed measured formation enthalpies by 0.05 eV per atom and volumes by 1.5% on average. Its competing phases and elements may have used any of our builds. Put on one zero, their energies agreed within 0.13 meV per atom in nine of ten, but about one magnetic run in fifty ended in another state."}, "notes": ["A learned potential took the relaxation's first steps, and DFT finished it. No distortion of lower symmetry was looked for, except any that an order of spins or orbitals brings, so the crystal may be unstable against one.", "The hull is built from a list of measured and predicted phases of these elements, in the same method. Most of those were relaxed by a learned potential and then loosely by DFT, which in a few left the potential's cell as it was.", "The states at the Fermi level are averaged over about 0.1 eV.", "A label such as La1 counts that element's sites, in the structure's order.", "The formation energy is relative to double hcp La, fcc Al and diamond Ge.", "Our list of phases has no other structure of this formula, so none was compared."], "caution": "Some of these results are doubtful; see the notes after them.", "structure": {"cell": {"a": 11.195, "b": 4.298, "c": 20.75, "beta": 97.11}, "sites": [["La", "4i", 0.04, 0, 0.1761], ["La", "4i", 0.1947, 0, 0.5702], ["La", "4i", 0.2775, 0, 0.9275], ["La", "4i", 0.4839, 0, 0.3212], ["Al", "2a", 0, 0, 0], ["Al", "4i", 0.2419, 0, 0.7524], ["Ge", "2d", 0, 0.5, 0.5], ["Ge", "4i", 0.0901, 0, 0.4231], ["Ge", "4i", 0.1982, 0, 0.3172], ["Ge", "4i", 0.3288, 0, 0.18], ["Ge", "4i", 0.4347, 0, 0.0682]], "relaxed_in": "r²SCAN", "before_relaxation": {"source": "a guess, made by putting other elements into another crystal's structure, and relaxing or resizing it with learned potentials", "space_group": "C2/m", "cell": {"a": 11.136, "b": 4.292, "c": 20.679, "beta": 97.35}, "sites": [["La", "4i", 0.0402, 0, 0.1759], ["La", "4i", 0.1938, 0, 0.5713], ["La", "4i", 0.2778, 0, 0.9278], ["La", "4i", 0.488, 0, 0.3197], ["Al", "2a", 0, 0, 0], ["Al", "4i", 0.2377, 0, 0.7522], ["Ge", "2d", 0, 0.5, 0.5], ["Ge", "4i", 0.0908, 0, 0.4236], ["Ge", "4i", 0.2009, 0, 0.3176], ["Ge", "4i", 0.3292, 0, 0.1788], ["Ge", "4i", 0.4335, 0, 0.0693]]}}, "values": {"formation_energy_eV_per_atom": -0.79, "energy_above_hull_meV_per_atom": 72, "cohesive_energy_eV_per_atom": 4.65, "band_gap_eV": 0.0, "states_at_fermi_level_per_eV_per_atom": 0.41, "unenhanced_sommerfeld_coefficient_mJ_per_K2_per_mol_of_atoms": 0.97, "density_g_per_cm3": 6.19, "volume_Å3_per_atom": 24.77, "magnetic_order": "ferromagnetic", "kind_of_order_is_decided_in_this_method": true, "net_moment_μB_per_formula_unit": 1.33, "dimensions_of_bonding": 3, "is_polar": false, "nearest_neighbours_Å": {"Ge–Ge": 2.64, "Al–Ge": 2.72, "La–Ge": 3.13}, "neighbours": {"La1 and La3": "6 Ge at 3.20 to 3.23 Å, 4 Al at 3.45 to 3.65 Å and 5 La at 3.81 to 3.92 Å", "La2": "9 Ge (8 at 3.13 to 3.29 and 1 at 3.88 Å), 1 Al at 3.75 Å and 5 La (2 at 3.85, 2 at 3.94 and 1 at 4.00 Å)", "La4": "7 Ge (6 at 3.14 to 3.23 and 1 at 3.69 Å), 3 Al (2 at 3.52 and 1 at 3.59 Å) and 5 La (2 at 3.81, 2 at 3.85 and 1 at 4.00 Å)", "Al1 and Al2": "4 Ge at 2.72 to 2.74 Å and 8 La at 3.45 to 3.75 Å", "Ge1": "4 Ge at 2.93 Å and 8 La (4 at 3.27, 2 at 3.69 and 2 at 3.88 Å)", "Ge2": "3 Ge (1 at 2.64 and 2 at 2.93 Å) and 6 La at 3.13 to 3.22 Å", "Ge3, Ge4 and Ge5": "1 Ge at 2.64 to 2.73 Å, 2 Al at 2.72 to 2.74 Å and 6 La at 3.19 to 3.29 Å"}, "lowest_mixture_of_other_formulas": [{"formula": "LaAlGe", "space_group": "I4_1md", "share_of_atoms": 0.45, "formation_energy_eV_per_atom": -0.803, "structure_is_from": "the Materials Project"}, {"formula": "LaGe", "space_group": "Cmcm", "share_of_atoms": 0.35, "formation_energy_eV_per_atom": -0.942, "structure_is_from": "the Materials Project"}, {"formula": "La3Ge5", "space_group": "Fdd2", "share_of_atoms": 0.2, "formation_energy_eV_per_atom": -0.855, "structure_is_from": "the Materials Project"}], "energy_above_that_mixture_meV_per_atom": 72}, "notes_on_the_results": {"notes": ["The relaxed crystal is itself among the listed phases, one built by analogy with a form of Ho₈Al₃Ge₉.", "DFT often gives a metal weak moments that the real one lacks, so this one's may not be real."]}, "run_times": {"relaxation_and_ground_state": ["The learned potential PET-MAD, first guess at the structure, which DFT may not use (20 atoms): 9 s on 4 vCPUs (Intel Xeon).", "r²SCAN single point (20 atoms, 24 k-points, spin-polarised): 54 s on 4 vCPUs (Intel Xeon).", "r²SCAN single point, 12 runs: from 5 s (20 atoms, 80 k-points, light settings) to 3.0 min (40 atoms, 48 k-points, spin-polarised, light settings) on 16 vCPUs, summing to 11 min.", "r²SCAN relaxation (20 atoms, 96 k-points, spin-polarised, 6 steps): 83 s on 16 vCPUs (AMD EPYC).", "r²SCAN single point with band energies (20 atoms, 192 k-points, bands at 138 k-points, spin-polarised): 2.7 min on 16 vCPUs (Intel Xeon).", "Together these used 4.0 vCPU-hours."]}}